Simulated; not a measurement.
{"formula": "TlCl", "space_group": "Pm-3m", "property": "the gap and the moments in a hybrid functional", "method": {"name": "a hybrid functional, starting from the crystal as relaxed in r²SCAN+rVV10", "program": "dft", "settings": {"hybrid": "r2SCANh"}, "run_in": "r²SCANh", "as_run": ["The DFT code calculated the crystal as relaxed in r²SCAN+rVV10, with no atom moved, in r²SCANh, which has 10% exact exchange at every range, with the rest of exchange and correlation from r²SCAN."], "in_general": "Bands and any moments are made self-consistent in the hybrid from the ground state's magnetic order, with atoms held and without spin–orbit coupling. The less a crystal screens, the more exact exchange it needs. In our tests against 125 nonmagnetic solids' measured gaps, HSE06 was mostly nearer where PBE0 gave under 5 eV, which averaged 0.5 too wide. PBE0 was nearer above. Beyond 6.5 eV both fell short. The DFT code gives the levels and the moments, and our own scripts find the band edges among them.", "caveats": ["Spin–orbit coupling, which is left out, may narrow this gap. In our tests on 202 insulators with thallium, pooled over methods from PBE and r²SCAN to hybrids and G₀W₀, it took 0.15 eV off the gap in the median, and up to 1.0."]}, "notes": ["The DFT code calculated the crystal as relaxed in r²SCAN+rVV10, with no atom moved, in r²SCANh, which has 10% exact exchange at every range, with the rest of exchange and correlation from r²SCAN."], "structure": {"cell": {"a": 3.794}, "sites": [["Tl", "1a", 0, 0, 0], ["Cl", "1b", 0.5, 0.5, 0.5]], "relaxed_in": "r²SCAN+rVV10", "starting_structure": "a measured one from the Crystallography Open Database"}, "values": {"band_gap_by_r²SCANh_in_eV": 2.92}, "notes_on_the_results": {"notes": ["Band gap (r²SCANh): 2.92 eV, direct, at X. Spin–orbit coupling, which is left out, may narrow this gap. In our tests on 202 insulators with thallium, pooled over methods from PBE and r²SCAN to hybrids and G₀W₀, it took 0.15 eV off the gap in the median, and up to 1.0. r²SCAN+rVV10's own gap is 2.36 eV, and direct."]}, "run_times": {"this_calculation": ["r²SCANh single point with band energies (2 atoms, 256 k-points, bands at 1 k-point): 5 s on 16 vCPUs (Intel Xeon)."]}}